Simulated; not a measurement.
{"formula": "KSb5S8", "space_group": "Pc", "property": "relaxed structure and ground state", "method": {"name": "SCAN", "program": "VASP 6.6.1", "in_general": "The crystal is relaxed with density functional theory in VASP, a plane-wave PAW code, using SCAN, a meta-GGA functional, with spin. DFT starts from a learned potential's guess (PET-MAD or PET-OMat) where that lies near the starting structure, and from the starting structure too where the guess goes far. A few collinear magnetic orders are tried wherever a moment survives, and the relaxation keeps the starting symmetry unless such an order lowers it. All this is at 0 K, for perfectly ordered crystals, without zero-point energy, spin–orbit coupling, a Hubbard U or long-range dispersion forces. VASP gives the energies, forces and stresses, and our own optimiser moves the atoms and the cell, with the stress corrected for the finite cutoff."}, "caution": "Some of these results are doubtful; see the notes after them.", "structure": {"cell": {"a": 8.332, "b": 19.592, "c": 12.211, "beta": 131.82}, "sites": [["K", "2a", 0, 0.0506, 0], ["K", "2a", 0.0663, 0.4431, 0.2652], ["Sb", "2a", 0.0617, 0.1283, 0.7348], ["Sb", "2a", 0.2664, 0.2604, 0.2564], ["Sb", "2a", 0.2853, 0.2293, 0.5643], ["Sb", "2a", 0.4373, 0.3717, 0.0573], ["Sb", "2a", 0.4949, 0.0444, 0.4693], ["Sb", "2a", 0.493, 0.4588, 0.7173], ["Sb", "2a", 0.677, 0.1519, 0.2994], ["Sb", "2a", 0.6902, 0.2144, 0.0072], ["Sb", "2a", 0.8707, 0.2883, 0.815], ["Sb", "2a", 0.9202, 0.3505, 0.5337], ["S", "2a", 0.0454, 0.1597, 0.2173], ["S", "2a", 0.0527, 0.3998, 0.8516], ["S", "2a", 0.0769, 0.1106, 0.5427], ["S", "2a", 0.0928, 0.4597, 0.5506], ["S", "2a", 0.2506, 0.2782, 0.7335], ["S", "2a", 0.2981, 0.2254, 0.0816], ["S", "2a", 0.4205, 0.0817, 0.9572], ["S", "2a", 0.4681, 0.4054, 0.2635], ["S", "2a", 0.5119, 0.3411, 0.6042], ["S", "2a", 0.5157, 0.0372, 0.2795], ["S", "2a", 0.5361, 0.4931, 0.0506], ["S", "2a", 0.6346, 0.198, 0.4673], ["S", "2a", 0.6531, 0.1666, 0.8085], ["S", "2a", 0.8591, 0.3231, 0.0079], ["S", "2a", 0.877, 0.017, 0.6874], ["S", "2a", 0.9172, 0.2945, 0.3519]], "relaxed_in": "SCAN", "starting_structure": "a calculated one from the Materials Project", "before_relaxation": {"space_group": "Pc", "cell": {"a": 8.375, "b": 19.658, "c": 12.339, "beta": 131.91}, "sites": [["K", "2a", 0, 0.0506, 0], ["K", "2a", 0.0701, 0.4425, 0.2672], ["Sb", "2a", 0.0694, 0.1277, 0.739], ["Sb", "2a", 0.2727, 0.2591, 0.261], ["Sb", "2a", 0.2852, 0.2284, 0.5671], ["Sb", "2a", 0.4382, 0.3729, 0.059], ["Sb", "2a", 0.4984, 0.0451, 0.4709], ["Sb", "2a", 0.4991, 0.4591, 0.72], ["Sb", "2a", 0.6744, 0.1516, 0.2994], ["Sb", "2a", 0.695, 0.2163, 0.0095], ["Sb", "2a", 0.8708, 0.2893, 0.8156], ["Sb", "2a", 0.9265, 0.3507, 0.5367], ["S", "2a", 0.0456, 0.1606, 0.2173], ["S", "2a", 0.0553, 0.4003, 0.8542], ["S", "2a", 0.0817, 0.1117, 0.5479], ["S", "2a", 0.1004, 0.459, 0.5546], ["S", "2a", 0.2536, 0.2793, 0.734], ["S", "2a", 0.3062, 0.2233, 0.0896], ["S", "2a", 0.4256, 0.0807, 0.9591], ["S", "2a", 0.4696, 0.4059, 0.2628], ["S", "2a", 0.5157, 0.341, 0.6089], ["S", "2a", 0.5184, 0.037, 0.2827], ["S", "2a", 0.5389, 0.4934, 0.0532], ["S", "2a", 0.6364, 0.1969, 0.4676], ["S", "2a", 0.6543, 0.1684, 0.8114], ["S", "2a", 0.8676, 0.3228, 0.0107], ["S", "2a", 0.8795, 0.0176, 0.6876], ["S", "2a", 0.9205, 0.2935, 0.3573]]}}, "values": {"volume_Å3_per_atom": 26.53, "density_g_per_cm3": 4.04, "formation_energy_eV_per_atom": -0.428, "band_gap_eV": 1.73, "least_direct_gap_eV": 1.74, "magnetic_order": "none"}, "notes_on_the_results": {"notes": ["Relaxed KSb₅S₈: space group Pc, 56 atoms in the primitive cell, 26.53 Å³ per atom, 4.04 g/cm³", "Neighbours: K1 has 9 S (7 at 3.16 to 3.46 and 2 at 3.92 to 3.95 Å) and 1 Sb at 3.91 Å [1 more S at 4.54 Å]. K2 has 9 S at 3.28 to 3.80 Å. Sb1 and Sb8 have 5 S (3 at 2.42 to 2.55 and 2 at 3.11 to 3.34 Å) [SbS₃ trigonal pyramid; more S from 3.62 Å]. Sb2 and Sb7 have 5 S (4 at 2.42 to 2.91 and 1 at 3.24 to 3.27 Å) [more S from 3.47 Å]. Sb3 has 5 S at 2.46 to 2.81 Å [SbS₅ square pyramid]. Sb4, Sb5 and Sb10 have 4 S (3 at 2.44 to 2.57 and 1 at 3.11 to 3.23 Å) [SbS₃ trigonal pyramid; more S from 3.39 Å]. Sb6 has 4 S at 2.48 to 2.76 Å [SbS₄, all to one side, with angles of 79 to 162°]. Sb9 has 5 S (3 at 2.52, 1 at 2.97 and 1 at 3.06 Å). S1 and S2 have 2 Sb at 2.48 to 2.52 Å (94 to 102° apart) and 1 K at 3.23 to 3.28 Å. S3 has 3 Sb (1 at 2.46, 1 at 2.72 and 1 at 2.81 Å) and 1 K at 3.19 Å. S4, S10, S11 and S15 have 2 Sb at 2.44 to 2.55 Å (96 to 116° apart) and 2 K at 3.26 to 3.46 Å. S5 and S12 have 4 Sb (2 at 2.46 to 2.65 and 2 at 3.11 to 3.34 Å, the nearest two 94° apart). S6 has 4 Sb (1 at 2.42 and 3 at 2.81 to 3.18 Å) and 1 K at 3.95 Å. S7 has 4 Sb (2 at 2.51 to 2.53 and 2 at 3.22 to 3.47 Å, the nearest two 119° apart) and 1 K at 3.92 Å. S8 has 4 Sb (1 at 2.44, 1 at 2.76 and 2 at 3.11 to 3.27 Å, the nearest two 91° apart) and 1 K at 3.44 Å. S9 has 3 Sb (1 at 2.52, 1 at 2.71 and 1 at 2.75 Å) and 1 K at 3.80 Å. S13 has 3 Sb (1 at 2.42, 1 at 2.76 and 1 at 2.97 Å) and 1 K at 3.16 Å. S14 has 3 Sb (1 at 2.52, 1 at 2.55 and 1 at 2.91 Å, the nearest two 98° apart) and 1 K at 3.34 Å. S16 has 4 Sb (2 at 2.46 to 2.67 and 2 at 3.24 to 3.47 Å, the nearest two 91° apart) and 1 K at 3.59 Å. The shortest Sb–Sb distance is 3.68 Å.", "This relaxation began from a learned potential's guess, far from the starting structure, from which the calculation couldn't be completed.", "Formation energy: −0.428 eV per atom, from bcc K (space group Im-3m), rhombohedral Sb (space group R-3m) and orthorhombic S₈ (space group Fddd).", "Magnetism: no moments survive from a start with parallel spins.", "Band gap (SCAN): 1.73 eV, indirect, from a point near k = (0.28, 0, 0.12) to a point near k = (0.18, 0.05, 0.13). At their nearest, the two edges' k-points lie 0.09 Å⁻¹ apart. The least direct gap is 1.74 eV, at a point near k = (0.22, 0.05, 0.14). Here k is in the reciprocal axes of the conventional cell."]}, "run_times": {"this_calculation": ["The learned potential PET-MAD, first guess at the structure, which DFT may not use (56 atoms): 15 s on 4 vCPUs (Intel Xeon).", "VASP, SCAN single point, 2 runs (56 atoms): 79 min (16 k-points) and 5.8 h (4 k-points, spin-polarised, light settings) on 16 vCPUs (AMD EPYC).", "The learned potential PET-OMat, finite-difference Hessian to precondition DFT's relaxation (56 atoms): 36 s on 4 vCPUs (AMD EPYC).", "VASP, SCAN relaxation (56 atoms, 4 k-points, 24 steps): 3.7 h on 16 vCPUs (AMD EPYC).", "VASP, SCAN single point, unfinished (56 atoms, 4 k-points, spin-polarised, light settings): 6.0 h on 16 vCPUs (AMD EPYC).", "VASP, SCAN single point with band energies, unfinished (56 atoms, 8 k-points): 6.0 h on 16 vCPUs (AMD EPYC).", "VASP, SCAN single point with band energies (56 atoms, 16 k-points, bands at 109 k-points): 3.9 h on 32 vCPUs (AMD EPYC).", "Together these used 490 vCPU-hours."]}}